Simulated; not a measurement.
{"formula": "Zr2Fe2Ga", "space_group": "P4/mbm", "property": "Bader charges", "method": {"name": "r²SCAN, with Bader's analysis of the density", "program": "our DFT code", "known_error": "In our tests on over 100 crystals, our DFT code's and VASP's mean charges of an element differed by 0.01 e in the median, and by about 0.3 e at most, in perchlorates, where our DFT code's match a calculation with all the electrons."}, "notes": ["A Bader charge is not an oxidation state: in a salt it's usually smaller, and in an alloy it also counts how the atoms share the space.", "Our own script averages the atoms' charges, and gives any maximum of the density on a bond between two like atoms of a non-metal or metalloid to those atoms.", "Electrons between the atoms, as in an electride, count as an atom's unless the density has a maximum there.", "The remaining notes are on the crystal's structure and ground state.", "r²SCAN puts the magnetic metals Cr, Fe and Co too low in energy beside many of their compounds, so one that has been made can seem unstable, most of all where that element is among its competing phases.", "r²SCAN can give a metal moments that are too large, or that the real one lacks, and can choose the wrong order."], "structure": {"cell": {"a": 6.93, "c": 3.512}, "sites": [["Zr", "4g", 0.1816, 0.6816, 0], ["Fe", "4h", 0.3858, 0.8858, 0.5], ["Ga", "2b", 0, 0, 0.5]], "relaxed_in": "r²SCAN", "starting_structure": "a guess, made by putting other elements into a known structure and scaling its cell"}, "values": {"mean_charges_e": {"Zr": 1.33, "Fe": -0.94, "Ga": -0.79}, "mean_basin_volumes_Å3": {"Zr": 14.9, "Fe": 16.9, "Ga": 20.8}}, "ground_state": {"method": "r²SCAN", "program": "our DFT code", "energy_above_hull_meV_per_atom": 227, "magnetic_order": "ferromagnetic"}, "run_times": {"this_property": ["Our DFT code, r²SCAN single point with Bader charges (10 atoms, 512 k-points, spin-polarised): 92 s on 4 vCPUs (AMD EPYC)."]}}